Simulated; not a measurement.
{"formula": "Sr(OH)2·H2O", "space_group": "Pmc2_1", "property": "dielectric response", "method": {"name": "r²SCAN perturbation theory for the field, and r²SCAN+rVV10 finite displacements for the vibrations, at 0 K", "program": "dft"}, "notes": ["Harmonic stretches of bonds to H lie several per cent above the real ones.", "Any group that turns in the real crystal, and would add to the static permittivity, is held here in one orientation.", "The indices and the reflectance, at normal incidence, hold well below the gap and above the vibrations, and the polarisability is by Clausius and Mossotti's relation. A single permittivity is a mean over directions, and the single index and the reflectance follow from the mean electronic permittivity. The principal indices are listed lowest first, and the birefringence is their spread.", "Tensors have x along a and y in the plane of a and b, and a Born tensor is that of the atom at its site's listed position, with a row for each direction of the field. An element's sites are numbered in the structure's order.", "The listed frequencies are harmonic, at Γ and transverse, with each degenerate set given once. Stability away from Γ wasn't calculated.", "The static permittivity is for a cell that keeps its shape, so it leaves out any part from a piezoelectric strain.", "The remaining notes are on the crystal's structure and ground state.", "The gap in r²SCAN+rVV10 is typically 20 to 30% too narrow, by our tests."], "caution": "The crystal's structure or ground state is in some doubt; see the notes after the results.", "values": {"static_permittivity": 7.02, "electronic_permittivity": 2.61, "ionic_permittivity": 4.42, "refractive_index": 1.61, "principal_refractive_indices": [1.591, 1.615, 1.638], "birefringence": 0.047, "reflectance_below_the_gap": 0.055, "electronic_polarisability_Å3_per_formula_unit": 6.11, "static_permittivity_tensor": [[8.07, 0, 0], [0, 6.73, 0], [0, 0, 6.27]], "electronic_permittivity_tensor": [[2.68, 0, 0], [0, 2.61, 0], [0, 0, 2.53]], "born_charges_e": [{"site": "Sr", "mean": 2.36, "tensor": [[2.48, 0, 0], [0, 2.32, 0.11], [0, 0.04, 2.28]]}, {"site": "O1", "mean": -1.39, "tensor": [[-1.57, 0, 0], [0, -1.4, -0.18], [0, -0.18, -1.19]]}, {"site": "O2", "mean": -1.45, "tensor": [[-1.7, 0, 0], [0, -1.14, -0.26], [0, -0.26, -1.51]]}, {"site": "O3", "mean": -1.5, "tensor": [[-1.71, 0, 0], [0, -1.76, 0.23], [0, 0.23, -1.03]]}, {"site": "H1", "mean": 0.3, "tensor": [[0.32, 0, 0], [0, 0.28, 0], [0, 0.01, 0.31]]}, {"site": "H2", "mean": 0.31, "tensor": [[0.34, 0, 0], [0, 0.33, -0.07], [0, -0.04, 0.27]]}, {"site": "H3", "mean": 0.68, "tensor": [[0.92, 0.51, 0.3], [0.51, 0.68, 0.21], [0.29, 0.22, 0.43]]}], "infrared_active_frequencies_cm-1": [108, 135, 164, 168, 177, 204, 213, 218, 224, 235, 263, 277, 287, 295, 327, 388, 418, 505, 556, 593, 609, 727, 728, 759, 939, 1117, 1129, 1751, 1757, 2875, 3093, 3119, 3757, 3761, 3768, 3775], "permittivity_that_each_adds": [0.15, 0.16, 0.65, 0.49, 0.01, 0.06, 0.04, 0.09, 0.91, 0.39, 0.24, 0.07, 0.46, 0.02, 0.03, 0.0, 0.0, 0.05, 0.15, 0.16, 0.06, 0.02, 0.02, 0.0, 0.0, 0.02, 0.02, 0.01, 0.01, 0.07, 0.01, 0.03, 0.0, 0.0, 0.0, 0.0], "other_optical_frequencies_cm-1": [99, 173, 238, 270, 429, 573, 742, 1028, 2875], "highest_polar_longitudinal_frequency_cm-1": 3778}, "structure": {"cell": {"a": 3.646, "b": 6.117, "c": 6.578}, "sites": [["Sr", "2a", 0, 0.1317, 0], ["O", "2a", 0, 0.2837, 0.3767], ["O", "2b", 0.5, 0.0632, 0.7162], ["O", "2b", 0.5, 0.4426, 0.011], ["H", "2b", 0.5, 0.2029, 0.648], ["H", "2b", 0.5, 0.4696, 0.1556], ["H", "4c", 0.2091, 0.3766, 0.4245]], "relaxed_in": "r²SCAN+rVV10", "starting_structure": "a calculated one from the Materials Project"}, "ground_state": {"method": "r²SCAN+rVV10", "program": "dft", "energy_above_hull_meV_per_atom": 0, "magnetic_order": "none"}, "notes_on_the_results": {"notes": ["Light that passes straight through the layers has indices of 1.591 and 1.638, which differ by 0.047.", "For a field straight across the layers the static permittivity is 6.73. Of the 4.42 that the ions add to the mean permittivity, 0.91 comes from the vibration at 224 cm⁻¹ (kinetic energy 69% O and 29% Sr), 0.65 from that at 164 cm⁻¹ (67% O and 27% Sr) and 0.49 from that at 168 cm⁻¹ (65% O and 27% Sr). The lowest vibration that adds 0.1 or more is at 108 cm⁻¹ (78% Sr and 19% O), and adds 0.15. The polar vibrations' mean frequency, weighted by what each adds and taken over inverse squares, is 205 cm⁻¹.", "The lowest optical vibration's kinetic energy is 91% Sr, and the highest one's 94% H.", "The remaining notes are on the crystal's structure and ground state.", "Learned potentials relaxed some other structures of this formula and put them higher, and DFT didn't calculate them, so one may still be lower."], "on_the_method": {"known_error": "In our tests against measurements, in r²SCAN, electronic permittivities of main-group and closed-shell compounds were typically 4% too high (65 crystals), and static ones under 20 were 4% off (85, mostly measured at room temperature), but no tested crystal was molecular or hydrogen-bonded."}}, "run_times": {"this_property": ["r²SCAN+rVV10 finite-difference Γ-point phonons with their ground state (16 atoms, 60 k-points): 45 s on 16 vCPUs (AMD EPYC).", "r²SCAN DFPT permittivity and Born charges with their ground state (16 atoms, 60 k-points, further k-points of its own for the field's response): 9 s on 16 vCPUs (AMD EPYC).", "Together these used 14 vCPU-minutes."]}}